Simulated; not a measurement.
{"formula": "Ta4GeC2As", "space_group": "P-6m2", "property": "electric field gradients and quadrupole couplings", "method": {"name": "r²SCAN", "program": "dft", "known_error": "In our tests on 74 crystals, 83 quadrupole couplings of various elements lay typically 10% from the measured ones, and within 25% four times in five, though small ones can be far off."}, "notes": ["The gradients are for atoms at rest. Vzz is the tensor's principal value of largest size. A coupling is the size of eQVzz/h, for the isotope's tabulated quadrupole moment Q (Stone, IAEA, INDC(NDS)-0833, 2021). A site's number counts its element's sites in the structure's order.", "Spin–orbit coupling is left out, which can move the gradients at and beside Ta. In our tests it moved some heavy elements' by next to nothing, and Bi's in Bi₂Se₃ by over half."], "caution": "Some of these results are doubtful; see the notes after them.", "structure": {"cell": {"a": 3.307, "c": 11.968}, "sites": [["Ta", "2g", 0, 0, 0.3462], ["Ta", "2h", "1/3", "2/3", 0.1576], ["Ge", "1a", 0, 0, 0], ["C", "2i", "2/3", "1/3", 0.2514], ["As", "1d", "1/3", "2/3", 0.5]], "relaxed_in": "r²SCAN", "starting_structure": "a calculated one from the Open Quantum Materials Database"}, "values": {"sites": {"Ta1": {"Vzz_1e21_V_per_m2": 0.72, "asymmetry": 0.0, "isotope": "181Ta", "quadrupole_coupling_size_MHz": 54.9, "highest_NQR_line_MHz": 11.8}, "Ta2": {"Vzz_1e21_V_per_m2": -0.58, "asymmetry": 0.0, "isotope": "181Ta", "quadrupole_coupling_size_MHz": 44.6, "highest_NQR_line_MHz": 9.55}, "Ge": {"Vzz_1e21_V_per_m2": -9.43, "asymmetry": 0.0, "isotope": "73Ge", "quadrupole_coupling_size_MHz": 44.7, "highest_NQR_line_MHz": 7.45}, "C": {"Vzz_1e21_V_per_m2": 0.07, "asymmetry": 0.0}, "As": {"Vzz_1e21_V_per_m2": -1.07, "asymmetry": 0.0, "Vzz_axis": "along c", "isotope": "75As", "quadrupole_coupling_size_MHz": 8.01, "highest_NQR_line_MHz": 4.0}}}, "ground_state": {"method": "r²SCAN", "program": "dft", "energy_above_hull_meV_per_atom": 5, "magnetic_order": "none"}, "notes_on_the_results": {"notes": ["By Löwdin's projections, As's p orbital along the axis of Vzz holds 1.29 electrons, and the two across it 1.24 each on average. These counts move charge from anions to cations, so they compare only between sites with like neighbours, and to about 0.03 electron. In our tests an imbalance of under 0.2 electron followed the gradient poorly.", "At Ta1, Ta2, Ge and C, a coarser mesh of k-points may change the gradient by up to a quarter, or by 0.04 × 10²¹ V/m² where it is small."]}, "run_times": {"this_property": ["r²SCAN single point with electric field gradients (8 atoms, 4,375 k-points): 16 s on 16 vCPUs (AMD EPYC).", "r²SCAN single point with electric field gradients (8 atoms, 2,166 k-points): 41 s on 4 vCPUs (AMD EPYC).", "r²SCAN single point (8 atoms, 1,125 k-points): 29 s on 4 vCPUs (AMD EPYC).", "Together these used 8.9 vCPU-minutes."]}}